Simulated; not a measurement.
{"formula": "Sr6BiAl(BO3)6", "space_group": "R-3", "property": "Seebeck coefficient against doping and temperature", "of": {"carriers": "electrons"}, "method": {"name": "Boltzmann equation at a constant relaxation time, on r²SCAN's bands with spin–orbit coupling", "program": "The DFT code and BoltzTraP2 26.3.1", "known_error": "In our only tests with gaps over 1 eV in r²SCAN, on three oxides and TiCoSb, whose gaps reach 2.2 eV, it fell short of all 14 measured coefficients, typically by a third."}, "notes": ["BoltzTraP2 interpolated the bands from 56 k-points that symmetry leaves distinct, and misses further points near the edges by about 1 meV.", "Each mass is that of one parabolic band with as many electrons and the same conductivity or Seebeck coefficient.", "The values without an axis are for grains of all orientations side by side.", "While one sign of carrier conducts, the coefficient depends on how the relaxation time changes with energy, and not on its length. The second set of values has scattering in proportion to the density of states, which in doped crystals missed measurements by more, nearly always falling short, and sometimes had the wrong sign.", "The highest power factor is sought among the dopings of 10¹⁷ to 10²¹ per cm³ that give the coefficient the carriers' own sign, and leave the Fermi level within 0.5 eV of the gap.", "Doping only moves the Fermi level in the static crystal's bands, which is crude at 10²¹ per cm³. Phonon drag and polarons are left out, and whether the crystal can be so doped or so heated isn't calculated.", "The remaining notes are on the crystal's structure and ground state.", "With spin–orbit coupling a gap in r²SCAN is usually too narrow, so it needn't be nearer the real one than the gap without."], "caution": "Some of these results are doubtful; see the notes after them.", "values": {"net_doping_per_cm3": [1e+18, 1e+19, 1e+20, 1e+21], "seebeck_coefficient_microvolt_per_K": {"300 K": [-718, -520, -320, -111], "600 K": [-731, -532, -332, -118], "900 K": [-733, -535, -335, -120]}, "seebeck_coefficient_with_scattering_by_density_of_states_microvolt_per_K": {"300 K": [-699, -501, -303, -105], "600 K": [-731, -532, -333, -124], "900 K": [-737, -538, -339, -127]}, "seebeck_coefficient_by_axis_microvolt_per_K": {"a": {"300 K": [-723, -525, -326, -117], "600 K": [-735, -536, -336, -123], "900 K": [-736, -538, -338, -123]}, "c": {"300 K": [-713, -514, -315, -104], "600 K": [-726, -528, -328, -113], "900 K": [-730, -531, -331, -116]}}, "conductivity_over_relaxation_time_1e18_per_ohm_m_s": {"300 K": [0.0018, 0.018, 0.18, 1.4], "600 K": [0.00097, 0.0097, 0.095, 0.77], "900 K": [0.00066, 0.0066, 0.064, 0.53]}, "conductivity_over_relaxation_time_by_axis_1e18_per_ohm_m_s": {"a": {"300 K": [0.0014, 0.014, 0.14, 1.1], "600 K": [0.00077, 0.0077, 0.076, 0.63], "900 K": [0.00053, 0.0053, 0.052, 0.43]}, "c": {"300 K": [0.0027, 0.027, 0.26, 2.0], "600 K": [0.0014, 0.014, 0.13, 1.1], "900 K": [0.00091, 0.009, 0.089, 0.71]}}, "fermi_level_above_the_conduction_band_bottom_eV": {"300 K": [-0.18, -0.12, -0.06, 0.01], "600 K": [-0.39, -0.27, -0.15, -0.02], "900 K": [-0.61, -0.43, -0.25, -0.06]}, "conductivity_mass_in_electron_masses": {"300 K": [15, 15, 16, 20], "600 K": [29, 29, 30, 36], "900 K": [43, 43, 44, 54]}, "seebeck_mass_in_electron_masses": {"300 K": [5.7, 5.7, 5.6, 4.1], "600 K": [3.1, 3.1, 3.1, 2.2], "900 K": [2.1, 2.1, 2.1, 1.5]}, "highest_power_factor_over_relaxation_time_1e10_W_per_m_K2_s": {"300 K": 2.6, "600 K": 1.5, "900 K": 1.1}, "doping_at_that_power_factor_per_cm3": {"300 K": 4e+20, "600 K": 4e+20, "900 K": 4e+20}, "seebeck_coefficient_at_that_power_factor_microvolt_per_K": {"300 K": -198, "600 K": -209, "900 K": -207}, "gap_of_these_bands_eV": 3.72}, "structure": {"cell": {"a": 12.234, "c": 9.146}, "sites": [["Sr", "18f", 0.0419, 0.472, 0.3039], ["Bi", "3a", 0, 0, 0], ["Al", "3b", 0, 0, 0.5], ["B", "18f", 0.0572, 0.1914, 0.2471], ["O", "18f", 0.0073, 0.2619, 0.1965], ["O", "18f", 0.0322, 0.866, 0.1572], ["O", "18f", 0.0386, 0.1485, 0.3896]], "relaxed_in": "r²SCAN", "starting_structure": "a calculated one from the Materials Cloud three-dimensional crystals database, as copied in the data set Massive Atomic Diversity"}, "ground_state": {"method": "r²SCAN", "program": "dft", "energy_above_hull_meV_per_atom": 0, "magnetic_order": "none"}, "notes_on_the_results": {"notes": ["The electrons are so heavy that they may hop rather than move in bands, which the calculation assumes.", "The bands have a gap of 3.72 eV, against a gap of 4.77 eV without spin–orbit coupling.", "Within 0.3 eV of their bottom, the conduction bands have minima at a point near k = (0, 0, 0.6) (2 valleys). Here k is in the reciprocal axes of the conventional cell. Valleys with a barrier of under 15 meV between them count as one.", "The remaining notes are on the crystal's structure and ground state.", "Without spin–orbit coupling, a wide gap in r²SCAN of an oxide of Bi is typically within about 10% of the measured edge of absorption."]}, "run_times": {"this_property": ["r²SCAN+SOC single point with band energies, 2 runs (32 atoms, 3×3×3 k-mesh): 26 s (bands at 19 k-points) and 63 s (bands at 77 k-points) on 16 vCPUs (AMD EPYC).", "BoltzTraP2, band interpolation and Boltzmann transport (32 atoms, 8 bands, 56 irreducible k-points): 3 s on 4 vCPUs (AMD EPYC).", "BoltzTraP2, band interpolation and search for valleys (32 atoms, 8 bands, 56 irreducible k-points): 2 s on 4 vCPUs (AMD EPYC).", "Together these used 24 vCPU-minutes."]}}